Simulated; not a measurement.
{"formula": "C26H24Cl2CoN4O8", "space_group": "P-1", "property": "effective masses", "method": {"name": "r²SCAN+rVV10 without spin–orbit coupling or phonons, as the bare bands' conductivity masses, averaged over each edge's carriers at 300 K", "program": "The DFT code and BoltzTraP2 26.3.1"}, "notes": ["A carrier's mass is the harmonic mean over directions.", "The distance to the next band is the least at one k-point, among the states within 0.1 eV of the edge.", "A density-of-states mass is that of one band with both spins which would hold as many carriers.", "The moments are held in their order, which a real crystal may have lost at 300 K. Another order, even of nearly the same energy, can halve or double a heavy mass.", "Values are capped at 50 mₑ. A heavier mass is only rough, and the interpolation's noise can make it far too light.", "Coordinates of k are in the reciprocal axes of the conventional cell.", "The remaining notes are on the crystal's structure and ground state.", "Without a U, the gap in r²SCAN+rVV10 of a compound with moments on an open d shell can be several times too narrow.", "r²SCAN+rVV10 can choose the wrong magnetic order, or give one to a crystal that really has none."], "caution": "Some of these results are doubtful; see the notes after them.", "structure": {"cell": {"a": 7.601, "b": 9.771, "c": 9.684, "alpha": 77.49, "beta": 85.01, "gamma": 71.04}, "sites": [["N", "2i", 0.0059, 0.783, 0.0859], ["N", "2i", 0.3407, 0.5604, 0.8535], ["H", "2i", 0.0108, 0.6087, 0.7462], ["H", "2i", 0.0442, 0.8159, 0.4886], ["H", "2i", 0.1492, 0.2657, 0.6509], ["H", "2i", 0.2331, 0.8946, 0.8318], ["H", "2i", 0.2509, 0.1755, 0.9981], ["H", "2i", 0.2595, 0.4673, 0.29], ["H", "2i", 0.2604, 0.7235, 0.1789], ["H", "2i", 0.2433, 0.6431, 0.7922], ["H", "2i", 0.3677, 0.8439, 0.9615], ["H", "2i", 0.4155, 0.0639, 0.2246], ["H", "2i", 0.4388, 0.5906, 0.8945], ["H", "2i", 0.3944, 0.8478, 0.6391], ["Co", "1a", 0, 0, 0], ["C", "2i", 0.0081, 0.4985, 0.7942], ["C", "2i", 0.0493, 0.0877, 0.2668], ["C", "2i", 0.0984, 0.1764, 0.4792], ["C", "2i", 0.1401, 0.2576, 0.9343], ["C", "2i", 0.1458, 0.6849, 0.165], ["C", "2i", 0.1439, 0.5434, 0.2267], ["C", "2i", 0.1536, 0.3971, 0.8767], ["C", "2i", 0.1725, 0.1211, 0.3578], ["C", "2i", 0.2048, 0.2234, 0.5566], ["C", "2i", 0.3209, 0.4298, 0.9121], ["C", "2i", 0.3562, 0.1102, 0.3165], ["C", "2i", 0.3846, 0.2175, 0.5096], ["C", "2i", 0.4629, 0.1599, 0.3913], ["O", "2i", 0.1229, 0.0024, 0.1817], ["O", "2i", 0.1235, 0.8476, 0.7229], ["O", "2i", 0.271, 0.9281, 0.9119], ["O", "2i", 0.4358, 0.336, 0.9969], ["Cl", "2i", 0.4851, 0.7153, 0.399]], "relaxed_in": "r²SCAN+rVV10", "starting_structure": "a measured one from the Crystallography Open Database"}, "values": {"electron_mass_mₑ": 9.4, "electron_masses_by_direction_mₑ": {"at 3° from a": 3.5, "at 11° from the normal to the ac plane": 32, "normal to the ab plane": "over 50"}, "electron_density_of_states_mass_mₑ": 6.8, "effective_density_of_conduction_states_at_300_K_per_cm3": 4.4e+20, "conduction_bottom_at": "Γ", "distance_to_the_next_conduction_band_of_its_spin_eV": 0.0, "distance_to_the_conduction_bottom_of_the_other_spin_eV": 0.01, "hole_mass_mₑ": "over 50", "hole_masses_by_direction_mₑ": {"at 13° from [111]": 50, "at 18° from the normal to the ac plane": "over 50", "at 16° from [10−1]": "over 50"}, "hole_density_of_states_mass_mₑ": 11, "effective_density_of_valence_states_at_300_K_per_cm3": 9.7e+20, "valence_top_at": "zone-boundary point k = (0.5, 0, 0.5)", "distance_to_the_next_valence_band_of_its_spin_eV": 0.04, "distance_to_the_valence_top_of_the_other_spin_eV": 0.21}, "ground_state": {"method": "r²SCAN+rVV10", "program": "dft", "energy_above_hull_meV_per_atom": 211, "magnetic_order": "ferromagnetic", "kind_of_order_is_decided_in_this_method": false}, "notes_on_the_results": {"notes": ["Electrons, whose edge lies at Γ: 3.54 mₑ at 3° from a, 32.1 at 11° from the normal to the ac plane and 190 normal to the ab plane, with a harmonic mean of 9.41. Their density-of-states mass, that of one band with both spins which would hold as many carriers as all their valleys do, is 6.79 mₑ. At the edge's own wavevector, the next band of its spin lies 0.05 eV higher. Among the states within 0.1 eV of the edge, that vertical distance falls to zero. The other spin's edge lies about 0.01 eV higher.", "The valence band comes within 0.02 eV of its top at Γ too.", "Holes, whose edge lies at the zone-boundary point k = (0.5, 0, 0.5): 49.9 mₑ at 13° from [111], 130 at 18° from the normal to the ac plane and 3000 at 16° from [10−1], with a harmonic mean of 110. Their band comes within 0.02 eV of that edge at Γ, where the gap counts as direct. Their density-of-states mass, that of one band with both spins which would hold as many carriers as all their valleys do, is 11.4 mₑ. At the edge's own wavevector, the next band of its spin lies 0.07 eV lower. Among the states within 0.1 eV of the edge, that vertical distance falls to about 0.04 eV. The other spin's edge lies about 0.21 eV lower.", "HSE06 puts the valence top at zone-boundary point k = (0.5, 0.5, 0.5), so the holes' masses may differ from these.", "The gap of these bands, 1.74 eV, is well under HSE06's, 3.45, but HSE06 can overstate the gaps of such compounds, so either may be the nearer.", "The remaining notes are on the crystal's structure and ground state.", "Its volume ends 6% smaller than in the measured structure from which it began. The calculation leaves out thermal and zero-point expansion.", "The magnetic order is undecided, since the lowest states are too close to rank with confidence. The spins lie 7.6 Å or more apart and hardly couple, so they would be paramagnetic at all but the lowest temperatures.", "With one of its ions in another spin state, the crystal lies about as low, and the real one may be in that state."], "on_the_method": {"known_error": "We have no test on magnets or on crystals of molecules or on bands as narrow as its electrons' and holes', whose masses depend strongly on the functional, and whose real carriers often hop as small polarons."}}, "run_times": {"this_property": ["r²SCAN+rVV10 single point with band energies, 6 runs (65 atoms, 60 k-points, spin-polarised): from 57 s (bands at 1 k-point) to 2.9 min (bands at 320 k-points) on 16 vCPUs, summing to 11 min.", "BoltzTraP2, band interpolation and Boltzmann transport (65 atoms, 8 bands, 250 irreducible k-points): 4 s on 4 vCPUs (Intel Xeon).", "Together these used 3.0 vCPU-hours."]}}